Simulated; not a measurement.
{"formula": "La2MgTiO6", "space_group": "P2_1/c", "property": "surface energy and band edges", "of": {"face": "(0 1 0)", "termination": "2 O, with La at 1.02 Å beneath it as cut"}, "method": {"name": "r²SCAN on a slab, with HSE06 for the band edges that are marked so", "program": "dft", "known_error": "In our tests on ten faces, ionisation energies were on average 0.4 eV off in HSE06 and 0.8 in r²SCAN, and up to 1.1 and 1.7 too low (MgO), and seven faces' affinities 0.3 and 0.4 eV off on average, and up to 0.9 and 1.2; the surface energy is untested."}, "notes": ["The band edges are the crystal's own, and leave out the face's states in the gap.", "The cut breaks 18.3 La–O (2.56 to 3.10 Å), 4.6 Mg–O (2.07 Å) and 4.6 Ti–O (1.97 Å) bonds per nm², for the two new faces together.", "The slab is bare and stoichiometric. A learned potential (PET-OMat) chose its cut and starting positions, from which r²SCAN relaxed it, with its middle held. A reconstruction may have been missed.", "The remaining notes are on the crystal's structure and ground state.", "In a wide-gap oxide of Ti, V, Nb, Ta, Mo or W, the gap in r²SCAN is typically 0 to 15% below the measured edge of absorption, by our tests."], "structure": {"cell": {"a": 5.559, "b": 5.587, "c": 9.624, "beta": 125.19}, "sites": [["La", "4e", 0.2562, 0.032, 0.7495], ["Mg", "2a", 0, 0, 0], ["Ti", "2d", 0.5, 0, 0.5], ["O", "4e", 0.1795, 0.0172, 0.257], ["O", "4e", 0.2635, 0.7087, 0.0404], ["O", "4e", 0.3341, 0.2212, 0.0421]], "relaxed_in": "r²SCAN", "starting_structure": "a measured one from the Crystallography Open Database", "slab": {"atoms": 60, "thickness_A": 16.8, "surface_cell": {"a": 5.56, "b": 7.87, "gamma": 90.1}}}, "values": {"surface_energy_J_per_m2": 1.27, "ionisation_energy_eV": 6.46, "electron_affinity_eV": 2.78, "ionisation_energy_hse06_eV": 7.18, "electron_affinity_hse06_eV": 2.23, "gap_at_face_eV": 3.24, "filled_surface_states_above_valence_top_eV": 0.45, "tensile_surface_stress_averaged_over_directions_N_per_m": 0.9, "outer_atoms_move_out_from_slab_middle_A": {"O": -0.25}}, "ground_state": {"method": "r²SCAN", "program": "dft", "energy_above_hull_meV_per_atom": 0, "magnetic_order": "none"}, "run_times": {"this_property": ["The learned potential PET-OMat, first guess at the structure, which DFT may not use (20 atoms): 9 s on 4 vCPUs (AMD EPYC).", "The learned potential PET-OMat, screening and relaxations of candidate slabs, 3 runs (at most 128 atoms): from 63 s (1 face) to 9.0 min (14 faces) on 16 vCPUs, summing to 12 min.", "r²SCAN relaxation in a fixed cell, 5 runs (cell with vacuum): from 22 s (40 atoms, 9 k-points, 6 steps) to 55 s (80 atoms, 6 k-points, 8 steps) on 16 vCPUs (AMD EPYC), summing to 3.5 min.", "r²SCAN single point, 5 runs (cell with vacuum): from 16 s (40 atoms, 12 k-points) to 40 s (60 atoms, 12 k-points) on 16 vCPUs (AMD EPYC), summing to 2.4 min.", "r²SCAN single point, 5 runs: from 18 s (20 atoms, 60 k-points) to 32 s (40 atoms, 6 k-points, cell with vacuum) on 4 vCPUs (AMD EPYC), summing to 2.0 min.", "r²SCAN single point with band energies, 2 runs (60 atoms, 12 k-points, cell with vacuum): 73 s (bands at 29 k-points) and 93 s (bands at 22 k-points) on 16 vCPUs (AMD EPYC).", "r²SCAN single point with band energies, 2 runs (20 atoms, bands at 1 k-point): 8 s (24 k-points) and 9 s (36 k-points) on 4 vCPUs (AMD EPYC).", "HSE06 single point with band energies (20 atoms, 24 k-points, bands at 3 k-points): 26 s on 16 vCPUs (AMD EPYC).", "HSE06 single point, 2 runs (40 atoms, 6 k-points, cell with vacuum): 10 to 11 min each on 16 vCPUs (AMD EPYC).", "Together these used 11 vCPU-hours.", "These runs were for 3 cuts of its faces together."]}}